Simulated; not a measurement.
{"formula": "P2O5", "space_group": "P4_12_12", "property": "electric field gradients and quadrupole couplings", "method": {"name": "r²SCAN", "program": "dft", "known_error": "In our tests on 74 crystals, 83 quadrupole couplings of various elements lay typically 10% from the measured ones, and within 25% four times in five, though small ones can be far off."}, "notes": ["The gradients are for atoms at rest. Vzz is the tensor's principal value of largest size. A coupling is the size of eQVzz/h, for the isotope's tabulated quadrupole moment Q (Stone, IAEA, INDC(NDS)-0833, 2021). A site's number counts its element's sites in the structure's order.", "The remaining notes are on the crystal's structure and ground state.", "The gap in r²SCAN is typically 20 to 30% too narrow, by our tests."], "structure": {"cell": {"a": 8.019, "c": 4.352}, "sites": [["P", "4a", 0.0971, 0.0971, 0], ["P", "4a", 0.7165, 0.7165, 0], ["O", "4a", 0.4503, 0.4503, 0], ["O", "8b", 0.0313, 0.7574, 0.6628], ["O", "8b", 0.1608, 0.2577, 0.7625]], "relaxed_in": "r²SCAN", "starting_structure": "a guess, made by putting other elements into another crystal's structure, and relaxing or resizing it with learned potentials"}, "values": {"sites": {"P1": {"Vzz_1e21_V_per_m2": 1.24, "asymmetry": 0.63}, "P2": {"Vzz_1e21_V_per_m2": 2.47, "asymmetry": 0.57}, "O1": {"Vzz_1e21_V_per_m2": 16.2, "asymmetry": 0.4, "Vzz_axis": "at 20° to its shortest bond (to P)", "isotope": "17O", "quadrupole_coupling_size_MHz": 10.0, "highest_NQR_line_MHz": 2.93}, "O2": {"Vzz_1e21_V_per_m2": 13.7, "asymmetry": 0.49, "Vzz_axis": "at 27° to its shortest bond (to P)", "isotope": "17O", "quadrupole_coupling_size_MHz": 8.47, "highest_NQR_line_MHz": 2.43}, "O3": {"Vzz_1e21_V_per_m2": 14.6, "asymmetry": 0.36, "Vzz_axis": "at 20° to its shortest bond (to P)", "isotope": "17O", "quadrupole_coupling_size_MHz": 9.01, "highest_NQR_line_MHz": 2.64}}}, "ground_state": {"method": "r²SCAN", "program": "dft", "energy_above_hull_meV_per_atom": 28, "magnetic_order": "none"}, "notes_on_the_results": {"notes": ["By Löwdin's projections, O1's p orbital along the axis of Vzz holds 1.44 electrons, and the two across it 1.84 each on average; O2's p orbital along the axis of Vzz holds 1.46 electrons, and the two across it 1.80 each on average; O3's p orbital along the axis of Vzz holds 1.46 electrons, and the two across it 1.80 each on average. These counts move charge from anions to cations, so they compare only between sites with like neighbours, and to about 0.03 electron. In our tests such counts followed large changes of a gradient, but not always those of about 10%.", "The remaining notes are on the crystal's structure and ground state.", "The crystal's relaxation began in space group P2_12_12_1 with 28 atoms in the primitive cell, and ended within 0.03 Å of the higher symmetry of space group P4_12_12.", "The crystal lies 28 meV per atom above another structure of this formula, a measured one (COD 2003536) in space group Pnma, whose strongest bonds, judged by their lengths, form layers."]}, "run_times": {"this_property": ["r²SCAN single point with electric field gradients (28 atoms, 160 k-points): 15 s on 16 vCPUs (Intel Xeon).", "r²SCAN single point (28 atoms, 160 k-points): 27 s on 16 vCPUs (Intel Xeon).", "Together these used 11 vCPU-minutes."]}}